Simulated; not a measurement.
{"formula": "ZnScInTe3", "space_group": "Pnma", "property": "refractive index and optical absorption", "method": {"name": "r²SCAN+rVV10 by independent particles, moved to HSE06's gap, without excitons, local fields, phonons or spin–orbit coupling", "program": "dft", "known_error": "In our tests on 54 crystals with direct gaps over 1.2 eV, it missed the refractive index measured below the gap by 3% on average, while Abbe numbers were about a quarter too high, and absorption near the edge was often only half the measured."}, "notes": ["If p, d or f levels of Te form a band edge, spin–orbit coupling mixes them, which can brighten a weak or forbidden transition, though not one that parity forbids, and can shrink the spread between polarisations.", "The onsets share the error of HSE06's gap. In our tests on 150 semiconductors to which it gave 1 to 4 eV, HSE06 missed the measured gap by 0.3 eV on average, and was up to about 1 eV too narrow in ionic ones.", "Coordinates of k are in the reciprocal axes of the conventional cell.", "The remaining notes are on the crystal's structure and ground state.", "Without spin–orbit coupling, a narrow gap in r²SCAN+rVV10 of a compound of Sb, Te, Hg or Tl can be too wide as well as too narrow."], "caution": "Some of these results are doubtful; see the notes after them.", "structure": {"cell": {"a": 11.029, "b": 4.194, "c": 14.915}, "sites": [["Zn", "4c", 0.2454, 0.25, 0.2149], ["Sc", "4c", 0.0069, 0.25, 0.749], ["In", "4c", 0.2588, 0.25, 0.5076], ["Te", "4c", 0.0475, 0.25, 0.1173], ["Te", "4c", 0.2562, 0.25, 0.8254], ["Te", "4c", 0.4406, 0.25, 0.1153]], "relaxed_in": "r²SCAN+rVV10", "starting_structure": "a calculated one from the Open Quantum Materials Database"}, "values": {"refractive_index_at_long_wavelengths": 3.39, "electronic_permittivity": 11.5, "refractive_index_at_589_nm": 4.33, "refractive_index_at_589_nm_by_polarisation": {"along a": 4.46, "along b": 4.38, "along c": 4.16}, "birefringence_at_long_wavelengths": 0.068, "birefringence_at_589_nm": 0.298, "abbe_number": null, "onset_of_direct_absorption_at_1_per_μm_eV": 1.56, "onset_above_band_gap_eV": 0.44, "onset_of_direct_absorption_at_10_per_μm_eV": 2.11, "direct_absorption_at_589_nm_per_μm": 9.7, "efficiency_of_an_ideal_solar_cell_0.5_μm_thick_by_direct_absorption_percent": 21.6}, "ground_state": {"method": "r²SCAN+rVV10", "program": "dft", "energy_above_hull_meV_per_atom": 40, "magnetic_order": "none"}, "notes_on_the_results": {"notes": ["Every transition is moved up by 0.39 eV, which makes the least direct gap 1.33 eV, as in HSE06. The band gap in HSE06 is 1.12 eV, and without phonons nothing is absorbed between the two.", "The transition across r²SCAN+rVV10's least direct gap, at a point near k = (0, 0, 0.39), is weak: its Kane energy 2|p|²/m is 0.11 eV, as a mean over polarisations (0.00 along a, 0.00 along b and 0.32 along c). That is summed over the 2 transitions within about 0.03 eV of the lowest. The first transition at that point whose mean Kane energy is 1 eV or more lies 0.54 eV higher.", "Some polarisation reaches 1 per μm at 1.38 eV, and at 1.80 eV all of them do, a spread of 0.41 eV. By axis, it is first reached at 1.60 eV along a, 1.80 eV along b and 1.38 eV along c.", "Up to 8 eV, the mean ε₂, smoothed by 0.1 eV, has a peak of 18 at 3.1 eV.", "Light of 589 nm lies above the direct gap, so the index there is the real part of a complex one, which we haven't tested and which can change fast with the wavelength. The mean index rises by 0.5348 from 656 to 486 nm, for an Abbe number of 6.2, which doesn't count, since the crystal absorbs at or near those wavelengths.", "Sunlight (AM1.5G) offers 43.8 mA/cm² above the band gap of 1.12 eV, of which a film 500 nm thick on a mirror, with no reflection at its front, absorbs 28.8 by direct transitions. With only the radiative loss of a perfect absorber with that gap, a film's efficiency would be 21.6%.", "Spin–orbit coupling, which is left out, narrows the least direct gap by 0.10 eV, and may move the onsets by as much."]}, "run_times": {"this_property": ["HSE06 single point with band energies (24 atoms, 12 k-points, bands at 6 k-points): 35 s on 32 vCPUs (AMD EPYC).", "r²SCAN+rVV10 single point with independent-particle optics (24 atoms, 60 k-points, 30-point k-mesh for the optics, 310 bands, k·p interpolation between the k-points): 68 s on 16 vCPUs (AMD EPYC).", "r²SCAN+rVV10 single point with independent-particle optics (24 atoms, 60 k-points, 1 k-point for the optics, 58 empty bands): 39 s on 16 vCPUs (AMD EPYC).", "Together these used 47 vCPU-minutes."]}}